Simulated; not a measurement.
{"formula": "Li3Y3TiS8", "space_group": "R-3m", "property": "Bader charges", "method": {"name": "r²SCAN, with Bader's analysis of the density", "program": "our DFT code", "known_error": "In our tests on over 100 crystals, our DFT code's and VASP's mean charges of an element differed by 0.01 e in the median, and by about 0.3 e at most, in perchlorates, where our DFT code's match a calculation with all the electrons."}, "notes": ["Sites are numbered by element in the order of the structure's list, and are given only where an element's atoms differ by 0.05 e or more.", "A Bader charge is not an oxidation state: in a salt it's usually smaller, and in an alloy it also counts how the atoms share the space.", "Our own script averages the atoms' charges, and gives any maximum of the density on a bond between two like atoms of a non-metal or metalloid to those atoms.", "The remaining notes are on the crystal's structure and ground state.", "The gap in r²SCAN is typically 20 to 30% too narrow, by our tests."], "structure": {"cell": {"a": 7.682, "c": 18.365}, "sites": [["Li", "9d", 0.5, 0, 0.5], ["Y", "9e", 0.5, 0, 0], ["Ti", "3a", 0, 0, 0], ["S", "6c", 0, 0, 0.2491], ["S", "18h", 0.152, 0.848, 0.0783]], "relaxed_in": "r²SCAN", "starting_structure": "a calculated one from the Alexandria database"}, "values": {"mean_charges_e": {"Li": 0.91, "Y": 2.02, "Ti": 1.93, "S": -1.34}, "charges_of_unlike_sites_e": {"S1": -1.45, "S2": -1.3}, "mean_basin_volumes_Å3": {"Li": 3.8, "Y": 14.2, "Ti": 9.1, "S": 31.1}}, "ground_state": {"method": "r²SCAN", "program": "our DFT code", "energy_above_hull_meV_per_atom": 19, "magnetic_order": "none"}, "run_times": {"this_property": ["Our DFT code, r²SCAN single point with Bader charges (15 atoms, 5×5×5 k-mesh): 36 s on 4 vCPUs (Intel Xeon)."]}}